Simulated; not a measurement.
{"formula": "Sr2TmTaO6", "space_group": "P2_1/c", "property": "Bader charges", "method": {"name": "r²SCAN, with Bader's analysis of the density", "program": "our DFT code", "known_error": "In our tests on ten compounds of lanthanides with 4f in the core, our DFT code's charge on the lanthanide was 0.03 to 0.08 e higher than VASP's, and no other element's differed by more."}, "notes": ["A Bader charge is not an oxidation state: in a salt it's usually smaller, and in an alloy it also counts how the atoms share the space.", "Our own script averages the atoms' charges, and gives any maximum of the density on a bond between two like atoms of a non-metal or metalloid to those atoms.", "The values leave out spin–orbit coupling.", "The remaining notes are on the crystal's structure and ground state.", "Tm is calculated as trivalent, with its 4f electrons held in the core, so their moment and levels are left out. Its PAW file is pslibrary's, regenerated with an added f projector that was set by agreement with VASP.", "Tm's empty 4f level may really lie below the conduction band, and narrow the gap.", "The gap in r²SCAN is usually too narrow, unless a real 4f level lies inside it.", "The ground state's values with spin–orbit coupling are our DFT code's without it, plus the changes that VASP finds in r²SCAN, since our DFT code can't add it with our PAW files that hold 4f electrons in the core."], "caution": "The crystal's structure or ground state is in some doubt; see the notes after the results.", "values": {"mean_charges_e": {"Sr": 1.62, "Tm": 2.18, "Ta": 3.01, "O": -1.4}, "mean_basin_volumes_Å3": {"Sr": 16.4, "Tm": 11.8, "Ta": 8.9, "O": 14.1}}, "structure": {"cell": {"a": 5.78, "b": 5.832, "c": 10.015, "beta": 125.1}, "sites": [["Sr", "4e", 0.2569, 0.0323, 0.7498], ["Tm", "2a", 0, 0, 0], ["Ta", "2d", 0.5, 0, 0.5], ["O", "4e", 0.188, 0.0195, 0.263], ["O", "4e", 0.2655, 0.7021, 0.0384], ["O", "4e", 0.3409, 0.2262, 0.0409]], "relaxed_in": "r²SCAN", "starting_structure": "a measured one from the Crystallography Open Database"}, "ground_state": {"method": "r²SCAN", "program": "our DFT code", "energy_above_hull_meV_per_atom": 0, "magnetic_order_without_4f_moments": "none"}, "notes_on_the_results": {"notes": ["The remaining notes are on the crystal's structure and ground state.", "Learned potentials relaxed some other structures of this formula and put them higher, and DFT didn't calculate them, so one may still be lower."]}, "run_times": {"this_property": ["Our DFT code, r²SCAN single point with Bader charges (20 atoms, 150 k-points): 14 s on 16 vCPUs (AMD EPYC)."]}}